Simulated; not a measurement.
{"series": "Capture at the levels of Al_Ga–As_N in wurtzite GaN", "what_changes": "the charge", "about": "These values are gathered from the members' own records, and the series may have further members that aren't given here. A pair of members is compared in the methods that have both. The methods disagree on it if two put it in opposite orders, each by more than any stated margin, and it's otherwise too close to tell if one is within that margin. Signs are counted likewise. A percentage is null where the mean size is within the margin. Agreement between methods doesn't show that they're right.", "quantities": [{"quantity": "the level above the valence band, in eV", "methods_and_checks": ["DFT, in supercells of 120 to 224 sites, with the screened hybrid HSE06, r²SCAN with 1/ε∞ of exact exchange (DD-r²SCAN), the middle-range hybrid HISS and plain r²SCAN. Each has its own band edges and its own curves, along the line between the two charges' minima. A small v is a vacancy. HSE06's levels passed their lab check, missing 55 measured ones, mostly in Si, Ge and GaN, by 0.13 eV on average (10% of the gap), while HISS's and r²SCAN's failed it. HSE06's differences within a host missed by 0.14 eV, nearly their own mean size, its only three in oxides were about 0.4 eV too shallow, and no gate oxide or silicon nitride was checked."], "members": [{"member": "(+2/+1)", "note": "Its own record has further notes. It's outside the gap in r²SCAN.", "HSE06": 0.1, "DD-r²SCAN": 0.16, "HISS": 0.37, "r²SCAN": -0.68}, {"member": "(+1/0)", "note": "Its own record has further notes.", "HSE06": 0.45, "DD-r²SCAN": 0.65, "HISS": 0.68, "r²SCAN": 0.09}], "agreement": {"margin": 0.03, "all methods": {"on_each_pair's_order": {"disagree": 0}}, "DD-r²SCAN against HSE06": {"on_each_member's_sign": {"disagree": 0}, "on_each_pair's_order": {"disagree": 0}, "mean_difference": 0.13, "mean_absolute_difference_as_percent_of_the_mean_size": 47.3, "mean_absolute_difference_in_changes_between_members_as_percent_of_their_mean_size": 40.0}, "HISS against HSE06": {"on_each_member's_sign": {"disagree": 0}, "on_each_pair's_order": {"disagree": 0}, "mean_difference": 0.25, "mean_absolute_difference_as_percent_of_the_mean_size": 90.9, "mean_absolute_difference_in_changes_between_members_as_percent_of_their_mean_size": 11.4}, "r²SCAN against HSE06": {"on_each_pair's_order": {"disagree": 0}, "mean_difference": -0.57, "mean_absolute_difference_as_percent_of_the_mean_size": 207.3, "mean_absolute_difference_in_changes_between_members_as_percent_of_their_mean_size": 120.0}}}, {"quantity": "the mean of the two charges' relaxation energies, in eV", "methods_and_checks": ["DFT, in supercells of 120 to 224 sites, with the screened hybrid HSE06, r²SCAN with 1/ε∞ of exact exchange (DD-r²SCAN), the middle-range hybrid HISS and plain r²SCAN. Each has its own band edges and its own curves, along the line between the two charges' minima. A small v is a vacancy. These missed their lab check: 20 in HSE06, mostly in GaN, were too large by 0.17 eV on average (53% of their mean), as an offset and not a factor, though changes within a host were good to 28%."], "members": [{"member": "(+2/+1)", "note": "Its own record has further notes. HSE06's, DD-r²SCAN's and r²SCAN's rest on an extended curve.", "HSE06": 1.54, "DD-r²SCAN": 1.57, "HISS": 1.83}, {"member": "(+1/0)", "note": "Its own record has further notes. r²SCAN's rests on an extended curve.", "HSE06": 0.47, "DD-r²SCAN": 0.48, "HISS": 0.57}]}, {"quantity": "the classical barrier to capturing an electron, in eV, where the level is in the gap and the curves give one under 2.5", "methods_and_checks": ["DFT, in supercells of 120 to 224 sites, with the screened hybrid HSE06, r²SCAN with 1/ε∞ of exact exchange (DD-r²SCAN), the middle-range hybrid HISS and plain r²SCAN. Each has its own band edges and its own curves, along the line between the two charges' minima. A small v is a vacancy. These missed their lab check: half of 16 in HSE06 were 0.12 to 2.3 eV where the measured activation energy is under 0.09, so a high one doesn't show that the real capture is slow."], "members": [{"member": "(+2/+1)", "note": "Its own record has further notes. HSE06's, DD-r²SCAN's and HISS's rest on an extended curve."}, {"member": "(+1/0)", "note": "Its own record has further notes."}]}, {"quantity": "the classical barrier to capturing a hole, in eV, where the level is in the gap and the curves give one under 2.5", "methods_and_checks": ["DFT, in supercells of 120 to 224 sites, with the screened hybrid HSE06, r²SCAN with 1/ε∞ of exact exchange (DD-r²SCAN), the middle-range hybrid HISS and plain r²SCAN. Each has its own band edges and its own curves, along the line between the two charges' minima. A small v is a vacancy. These missed their lab check: half of 16 in HSE06 were 0.12 to 2.3 eV where the measured activation energy is under 0.09, so a high one doesn't show that the real capture is slow."], "members": [{"member": "(+2/+1)", "note": "Its own record has further notes."}, {"member": "(+1/0)", "note": "Its own record has further notes. HSE06's, DD-r²SCAN's, HISS's and r²SCAN's rest on an extended curve.", "HSE06": 0.0, "DD-r²SCAN": 0.03, "HISS": 0.01, "r²SCAN": 0.04}]}]}